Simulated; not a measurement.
{"formula": "Ti4RuAg", "space_group": "P4/mmm", "property": "Bader charges", "method": {"name": "r²SCAN, with Bader's analysis of the density", "program": "our DFT code", "known_error": "In our tests on over 100 crystals, our DFT code's and VASP's mean charges of an element differed by 0.01 e in the median, and by about 0.3 e at most, in perchlorates, where our DFT code's match a calculation with all the electrons."}, "notes": ["Sites are numbered by element in the order of the structure's list, and are given only where an element's atoms differ by 0.05 e or more.", "A Bader charge is not an oxidation state: in a salt it's usually smaller, and in an alloy it also counts how the atoms share the space.", "Our own script averages the atoms' charges, and gives any maximum of the density on a bond between two like atoms of a non-metal or metalloid to those atoms.", "Electrons between the atoms, as in an electride, count as an atom's unless the density has a maximum there."], "values": {"mean_charges_e": {"Ti": 0.68, "Ru": -1.69, "Ag": -1.03}, "charges_of_unlike_sites_e": {"Ti1": 0.39, "Ti2": 0.97}, "mean_basin_volumes_Å3": {"Ti": 13.5, "Ru": 20.9, "Ag": 22.4}}, "structure": {"cell": {"a": 3.026, "c": 10.619}, "sites": [["Ti", "2g", 0, 0, 0.316], ["Ti", "2h", 0.5, 0.5, 0.1449], ["Ru", "1a", 0, 0, 0], ["Ag", "1d", 0.5, 0.5, 0.5]], "relaxed_in": "r²SCAN", "starting_structure": "a calculated one, made by putting other elements into a structure from the Materials Project or the Crystallography Open Database and relaxing it with the learned potential PET-OMat"}, "ground_state": {"method": "r²SCAN", "program": "our DFT code", "energy_above_hull_meV_per_atom": 15, "magnetic_order": "none"}, "run_times": {"this_property": ["Our DFT code, r²SCAN single point with Bader charges (6 atoms, 864 k-points): 19 s on 4 vCPUs (AMD EPYC)."]}}